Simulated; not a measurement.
{"formula": "TlCr2Se4", "space_group": "P2/m", "property": "Bader charges", "method": {"name": "r²SCAN+rVV10, with Bader's analysis of the density", "program": "our DFT code", "known_error": "In our tests on over 100 crystals, our DFT code's and VASP's mean charges of an element differed by 0.01 e in the median, and by about 0.3 e at most, in perchlorates, where our DFT code's match a calculation with all the electrons."}, "notes": ["A Bader charge is not an oxidation state: in a salt it's usually smaller, and in an alloy it also counts how the atoms share the space.", "Our own script averages the atoms' charges, and gives any maximum of the density on a bond between two like atoms of a non-metal or metalloid to those atoms.", "Electrons between the atoms, as in an electride, count as an atom's unless the density has a maximum there.", "The values leave out spin–orbit coupling.", "The remaining notes are on the crystal's structure and ground state.", "Without a U, r²SCAN+rVV10 can turn an insulating sulfide or selenide with moments into a metal, as r²SCAN did GaV₄S₈ in our tests, though most such metals had no gap in HSE06 either.", "r²SCAN+rVV10 can give a metal moments that are too large, or that the real one lacks, and can choose the wrong order."], "structure": {"cell": {"a": 6.182, "b": 3.627, "c": 7.733, "beta": 90.51}, "sites": [["Tl", "1a", 0, 0, 0], ["Cr", "1c", 0, 0, 0.5], ["Cr", "1h", 0.5, 0.5, 0.5], ["Se", "2m", 0.3342, 0, 0.3161], ["Se", "2n", 0.1674, 0.5, 0.6834]], "relaxed_in": "r²SCAN+rVV10", "starting_structure": "a calculated one, made by putting other elements into a structure from the Materials Project or the Crystallography Open Database and relaxing it with the learned potential PET-OMat"}, "values": {"mean_charges_e": {"Tl": 0.6, "Cr": 1.23, "Se": -0.77}, "mean_basin_volumes_Å3": {"Tl": 31.1, "Cr": 10.4, "Se": 29.0}}, "ground_state": {"method": "r²SCAN+rVV10", "program": "our DFT code", "energy_above_hull_meV_per_atom": 33, "magnetic_order": "ferromagnetic"}, "notes_on_the_results": {"notes": ["The basins leave out 3% of the cell, where the density is under 0.001 electrons per bohr³."]}, "run_times": {"this_property": ["Our DFT code, r²SCAN+rVV10 single point with Bader charges (7 atoms, 512 k-points, spin-polarised): 24 s on 16 vCPUs (AMD EPYC)."]}}